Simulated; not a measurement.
{"formula": "BaSrO2", "space_group": "P4/mmm", "property": "lattice thermal conductivity", "of": {"temperature_K": 300}, "method": {"name": "harmonic phonons by finite displacements in r²SCAN", "program": "Our DFT code for the forces and phonopy 4.13 for the interpolation, with our own scripts for the force constants and sums", "known_error": "In our tests of r²SCAN, 11 of 136 crystals with a measured structure had an imaginary mode, and in 7 crystals whose lowest mode was at 20i to 73i cm⁻¹, VASP's lay within 9 cm⁻¹ of it."}, "notes": ["The remaining notes are on the crystal's structure and ground state.", "The gap in r²SCAN is typically 20 to 30% too narrow, by our tests."], "caution": "Some of these results are doubtful; see the notes after them.", "values": {"conductivity_W_per_m_K": null}, "structure": {"cell": {"a": 3.8, "c": 5.368}, "sites": [["Ba", "1a", 0, 0, 0], ["Sr", "1d", 0.5, 0.5, 0.5], ["O", "1b", 0, 0, 0.5], ["O", "1c", 0.5, 0.5, 0]], "relaxed_in": "r²SCAN", "starting_structure": "a calculated one from the Materials Project"}, "ground_state": {"method": "r²SCAN", "program": "our DFT code", "energy_above_hull_meV_per_atom": 52, "magnetic_order": "none"}, "notes_on_the_results": {"notes": ["No conductivity was calculated, since the Boltzmann equation needs every phonon to be real.", "There are imaginary modes at 1 of the 15 wavevectors that were calculated. The lowest calculated mode is 27i cm⁻¹ at Γ. It has 81% of its kinetic energy on O and 19% on Sr, and moves the atoms mostly along c. O moves furthest. So the crystal would distort at 0 K, unless zero-point motion prevents it. Heat can make such a structure stable, which harmonic phonons can't show.", "The remaining notes are on the crystal's structure and ground state.", "Another structure of this formula, one from the Materials Project in space group R-3m, lies 29 meV per atom below the crystal."]}, "run_times": {"this_property": ["Our DFT code, r²SCAN single point, 19 runs: from 7 s (4 atoms, 256 k-points) to 22 s (8 atoms, 128 k-points) on 4 vCPUs (AMD EPYC), summing to 4.7 min.", "Our DFT code, r²SCAN single point, 27 runs: from 8 s (16 atoms, 64 k-points) to 28 s (32 atoms, 32 k-points) on 16 vCPUs (AMD EPYC), summing to 7.3 min.", "Our DFT code, r²SCAN DFPT permittivity and Born charges with their ground state (4 atoms, 245 k-points, further k-points of its own for the field's response): 13 s on 4 vCPUs (AMD EPYC).", "phonopy, phonon spectrum and thermal properties from given force constants (4 atoms): 1 s on 4 vCPUs (AMD EPYC).", "phonopy, phonon density of states from given force constants (4 atoms): 2 s on 4 vCPUs (AMD EPYC).", "Together these used 2.3 vCPU-hours."]}}